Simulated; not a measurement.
{"formula": "CrMnPt2", "space_group": "Pmmm", "property": "magnetocrystalline anisotropy and orbital moments", "method": {"name": "r²SCAN with spin–orbit coupling, in the projected form, by second variation, summed by tetrahedra", "program": "dft", "known_error": "On 20 ferromagnetic metals in our tests, given their measured structures and orders, it had the measured easy direction for 16 and the anisotropy constant within a factor of two for 10, but another order can reverse its sign. r²SCAN has no unique form for spins that can tilt. On 60 random magnets with small cells, in the DFT code but with smearing, older PAW data and coarser k-meshes, the spin–orbit part in its multicollinear form, which we trust less, differed from the projected form's by a median of 21%, and had the other sign for 6. In the projected form, second variation came within 10% of self-consistent runs for 56 of the 58 of those that had both."}, "notes": ["In the calculated order, spins are opposed in all of the Cr–Mn pairs at 2.77 Å and in all of the Cr–Cr pairs at 2.78 Å. The real crystal's pattern can be another.", "With so heavy an element, second variation can be a third off a self-consistent result.", "The anisotropy is for 0 K, and includes the dipolar energy. We haven't tested the orbital moments against measurements.", "The remaining notes are on the crystal's structure and ground state.", "r²SCAN puts the magnetic metals Cr, Fe and Co too low in energy beside many of their compounds, so one that has been made can seem unstable, most of all where that element is among its competing phases.", "r²SCAN can give a metal moments that are too large, or that the real one lacks, and can choose the wrong order."], "values": {"anisotropy_constant_MJ_per_m3": 0.42, "anisotropy_energy_meV_per_magnetic_atom": 0.076, "easy_axis": "c", "hard_axis": "b", "direction_is_clear_of_the_k_point_error": true, "orbital_moments_μB": {"spins along c": {"Cr": 0.062, "Mn": 0.022}, "spins along a": {"Cr": 0.059, "Mn": 0.024}}}, "structure": {"cell": {"a": 2.776, "b": 3.765, "c": 5.547}, "sites": [["Cr", "1a", 0, 0, 0], ["Mn", "1c", 0, 0, 0.5], ["Pt", "2t", 0.5, 0.5, 0.2506]], "relaxed_in": "r²SCAN", "starting_structure": "a calculated one from the Alexandria database"}, "ground_state": {"method": "r²SCAN", "program": "dft", "energy_above_hull_meV_per_atom": 30, "magnetic_order": "antiferromagnetic"}, "notes_on_the_results": {"notes": ["Spin–orbit coupling is added to the collinear state by second variation. In r²SCAN the spin moments within atomic spheres are Cr ±3.17, Mn ±3.94 μB. The magnetic atoms are taken to be those of Cr and Mn.", "The easiest direction is c. Spins along a cost 0.076 meV per magnetic atom more, and along b, the hardest, 0.815. The barrier between the first two is K = 0.42 MJ/m³, to within about 0.11 from the k-points and how they are summed.", "In meV per magnetic atom, the energy along a less that along c is made of +0.062 from spin–orbit coupling in second variation with smearing, +0.013 from removing the smearing and +0.001 from the dipolar fields between the atoms (without a sample's shape). Half the change in each element's spin–orbit energy is Cr −0.011, Mn −0.028, Pt +0.115. That splits what two elements cause together equally between them, and would add up to the first part if second order were exact.", "Orbital moments are means over a site's atoms, projected on orthogonalised (Löwdin) atomic orbitals, in second variation, and positive where parallel to the atom's spin.", "The dipolar part is summed over the spin density of the run without spin–orbit coupling. It leaves out each atom's field on itself, taking an atom to be all the points that lie nearest to it.", "In its projected form, r²SCAN sees the spin density only along the direction that is being tested, so a tilt of the spins away from that direction has no exchange field.", "The finest k-mesh has 11,664 points. The directions' energies are summed on it by tetrahedra, which have no smearing but converge more slowly with the k-mesh. The density, the spin and orbital moments and the elements' shares have a Gaussian smearing of 0.1 eV. The PAW data and the cutoff, of 627 eV, are the defaults of the DFT code.", "The remaining notes are on the crystal's structure and ground state.", "The crystal lies 30 meV per atom above another structure of this formula, one from our own calculations in space group P4/mmm."]}, "run_times": {"this_property": ["r²SCAN single point (8 atoms, 432 k-points, spin-polarised): 32 s on 4 vCPUs (Intel Xeon).", "NumPy and SciPy, dipolar sum over the spin density: 5 s on 4 vCPUs (Intel Xeon).", "r²SCAN single point with force-theorem magnetic anisotropy, continued from the converged state, 2 runs (8 atoms, 432 k-points, spin-polarised): 5.6 min (3,456-point k-mesh for the non-self-consistent bands) and 11 min (11,664-point k-mesh for the non-self-consistent bands) on 4 vCPUs (Intel Xeon).", "Together these used 68 vCPU-minutes."]}}